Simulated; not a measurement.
{"title": "W dissolved in ZrSi₂", "series": ["Guests in ZrSi₂, between the sites", "Guests in ZrSi₂, on the Si site", "Guests in ZrSi₂, on the Zr site", "W in silicides, between the sites", "W in silicides, on a metal's site", "W in silicides, on a non-metal's site"], "method": "Plane-wave PAW DFT in our DFT code, in a neutral periodic cell of the ideal crystal, of fixed size, at 0 K, with no zero-point energy or spin–orbit coupling. The learned potential PET-MAD-S 1.6 proposed starting structures, and gives none of the values. r²SCAN relaxed them with quicker settings: a 2×2×2 k-mesh, a smearing of 0.2 eV, coarser grids, larger cores for a host's late metals, and plane waves that fade out around 390 eV. r²SCAN's energies are single points at those structures, on a 5×5×5 mesh (interpolated from a coarser one) with that cutoff at 390 eV and a search for lower electronic and magnetic states, and are extrapolated from a smearing of 0.1 eV to none. PBEsol, RPBE and optB86b-vdW gave single points on the coarse mesh, with spin only where r²SCAN has moments and with those structures stretched to each one's own lattice, and take r²SCAN's correction for the mesh.", "definitions": "A solution energy is that of putting one guest atom in the crystal, and is positive where that costs energy. The guest comes from body-centred cubic W. A removed host atom goes to a reservoir at either of two limits. Each is where the host meets that pure element (hexagonal close-packed Zr; diamond-cubic Si) or, if that comes first, where the other element's vacancies cost nothing. Each method has its own limits, which are named as in r²SCAN. These are outer bounds, which ignore antisites, the host's other compounds and any that the guest would form. A relaxation volume is by how much the defect would swell the crystal at a fixed shape (which the bulk modulus also assumes), from the cell's pressure. The strain energy is roughly what that swelling would take off the solution energy, and hasn't been taken off. A route's highest saddle includes the making of any vacancy, and so is its activation energy in equilibrium, along its easiest direction. Routes and sites that aren't listed aren't compared, and may be lower.", "known_errors": "These solution energies haven't been checked against measurements. Interstitials' barriers in compounds haven't been checked against measurements. In compounds, activation energies were on average 51% off the measured ones, and 9 of 10 were too high. That misses our mark for the values. In tests, a final mesh 1.6 times as dense moved 9 solution energies by 0.03 eV on average (0.9% of their size, and 0.06 eV at most). Cells of twice the size moved 15 solution energies by 0.05 eV on average (1.4% of their size, and 0.19 eV at most). VASP in our DFT code's place moved 9 solution energies by 0.01 eV on average (0.3% of their size, and 0.03 eV at most).", "doubts": ["Some of these results are doubtful; see the notes after them."], "host": {"name": "ZrSi₂", "structure": "ZrSi₂ type (C49)", "space_group": "Cmcm (63)", "r²SCAN lattice constants, Å": [3.688, 14.868, 3.666], "r²SCAN bulk modulus, GPa": 133, "supercell": "120 sites, at least 13.93 Å from their images", "formation energy, eV per atom": {"r²SCAN": -0.66, "PBEsol": -0.76, "RPBE": -0.63, "optB86b-vdW": -0.67}, "r²SCAN mean Bader charges, e": {"Zr": 1.44, "Si": -0.72}, "r²SCAN chemical potentials, in eV from the pure elements'": {"Zr-rich (where Si vacancies cost nothing)": {"Zr": -0.4, "Si": -0.79}, "Si-rich": {"Zr": -1.99, "Si": 0.0}}}, "sites": {"on the Zr site": {"solution energy, eV": {"against pure Zr": {"r²SCAN": 2.96, "PBEsol": 2.74, "RPBE": 2.71, "optB86b-vdW": 2.8}, "Zr-rich (where Si vacancies cost nothing)": {"r²SCAN": 2.56, "PBEsol": 2.74, "RPBE": 2.49, "optB86b-vdW": 2.8}, "Si-rich": {"r²SCAN": 0.98, "PBEsol": 0.46, "RPBE": 0.83, "optB86b-vdW": 0.79}}, "agreement": "r²SCAN, PBEsol, RPBE and optB86b-vdW put its value against pure Zr from 2.71 to 2.96 eV, a spread of 8% of r²SCAN's value.", "in r²SCAN": {"guest's nearest atoms' distances, Å": {"Si": [2.66, 2.66, 2.67, 2.67, 2.68, 2.68, 2.68, 2.68, 3.08, 3.09]}, "guest's Bader charge, e": 0.38, "guest's Bader volume, Å³": 17.1, "guest's moment, μB": 0.0, "relaxation volume, Å³": -8.9, "those distances in the perfect crystal, Å": {"Si": [2.72, 2.72, 2.72, 2.72, 2.82, 2.82, 2.82, 2.82, 2.98, 2.98]}, "guest's distance from the site, Å": 0.17, "largest move of a host atom, Å": 0.11, "strain energy of the fixed cell, eV": 0.02, "atoms around the guest (x y z from it, Å)": "Si 0.00 -1.95 1.81; Si 0.00 -1.95 -1.81; Si -1.83 -1.95 0.00; Si 1.83 -1.95 0.00; Si -1.77 0.92 1.78; Si 1.77 0.92 1.78; Si -1.77 0.92 -1.78; Si 1.77 0.92 -1.78; Si -1.80 2.50 0.00; Si 1.80 2.50 0.00"}}, "on the Si site": {"solution energy, eV": {"against pure Si": {"r²SCAN": 2.36, "PBEsol": 2.57, "RPBE": 2.29, "optB86b-vdW": 2.41}, "Zr-rich (where Si vacancies cost nothing)": {"r²SCAN": 1.57, "PBEsol": 1.43, "RPBE": 1.46, "optB86b-vdW": 1.41}, "Si-rich": {"r²SCAN": 2.36, "PBEsol": 2.57, "RPBE": 2.29, "optB86b-vdW": 2.41}}, "agreement": "r²SCAN, PBEsol, RPBE and optB86b-vdW put its value against pure Si from 2.29 to 2.57 eV, a spread of 12% of r²SCAN's value.", "in r²SCAN": {"guest's nearest atoms' distances, Å": {"Si": [2.63, 2.63, 2.79, 2.79, 2.79, 2.79], "Zr": [2.75, 2.75, 2.75, 2.75]}, "guest's Bader charge, e": -0.24, "guest's Bader volume, Å³": 18.6, "guest's moment, μB": 0.0, "relaxation volume, Å³": 6.1, "those distances in the perfect crystal, Å": {"Si": [2.39, 2.39], "Zr": [2.72, 2.72, 2.72, 2.72, 2.98, 2.98]}, "guest's distance from the site, Å": 0.78, "largest move of a host atom, Å": 0.34, "strain energy of the fixed cell, eV": 0.01, "atoms around the guest (x y z from it, Å)": "Si 0.00 2.02 1.68; Si 0.00 2.02 -1.68; Zr 1.95 0.00 -1.94; Zr -1.95 0.00 1.94; Zr 1.95 0.00 1.94; Zr -1.95 0.00 -1.94; Si 0.00 -2.10 1.82; Si 0.00 -2.11 -1.83; Si 1.82 -2.11 0.00; Si -1.82 -2.11 0.00", "each Wyckoff site's energy over the lowest, with the quicker settings, eV": [["4c", 0.0], ["4c", 0.81]]}}, "added, as an interstitial": {"solution energy, eV": {"r²SCAN": 1.9, "PBEsol": 2.2, "RPBE": 1.94, "optB86b-vdW": 2.08}, "agreement": "r²SCAN, PBEsol, RPBE and optB86b-vdW put it from 1.90 to 2.20 eV, a spread of 16% of r²SCAN's value.", "in r²SCAN": {"form": "The guest lies off the sites, 1.99 Å from the nearest.", "guest's nearest atoms' distances, Å": {"Si": [2.35, 2.35, 2.35, 2.35, 2.37], "Zr": [2.89, 2.97, 2.97, 2.97, 2.97]}, "guest's Bader charge, e": -0.7, "guest's Bader volume, Å³": 17.4, "guest's moment, μB": 0.0, "relaxation volume, Å³": 24.9, "atoms around the guest (x y z from it, Å)": "Si -2.19 0.86 0.00; Si 2.19 0.86 0.00; Si 0.00 0.85 2.19; Si 0.00 0.85 -2.19; Si 0.00 -2.37 0.00; Zr 0.00 2.89 0.00; Zr -1.87 -1.35 -1.88; Zr 1.87 -1.35 -1.88; Zr -1.87 -1.35 1.88; Zr 1.87 -1.35 1.88", "strain energy of the fixed cell, eV": 0.13}}}, "compared": {"Zr-rich (where Si vacancies cost nothing)": {"lowest of these sites": {"r²SCAN": "Si site", "PBEsol": "Si site", "RPBE": "Si site", "optB86b-vdW": "Si site"}, "each route's highest saddle over the guest on its lowest site, eV": {"as an interstitial": {"r²SCAN": 3.7, "PBEsol": 3.82, "RPBE": 3.6, "optB86b-vdW": 3.86}, "by Zr vacancies": {"r²SCAN": 8.46, "PBEsol": 9.47, "RPBE": 8.19, "optB86b-vdW": 9.17}}, "lowest of these routes": {"r²SCAN": "as an interstitial", "PBEsol": "as an interstitial", "RPBE": "as an interstitial", "optB86b-vdW": "as an interstitial"}}, "Si-rich": {"lowest of these sites": {"r²SCAN": "Zr site", "PBEsol": "Zr site", "RPBE": "Zr site", "optB86b-vdW": "Zr site"}, "each route's highest saddle over the guest on its lowest site, eV": {"as an interstitial": {"r²SCAN": 4.3, "PBEsol": 4.79, "RPBE": 4.23, "optB86b-vdW": 4.47}, "by Zr vacancies": {"r²SCAN": 5.88, "PBEsol": 5.89, "RPBE": 5.5, "optB86b-vdW": 5.77}}, "lowest of these routes": {"r²SCAN": "as an interstitial", "PBEsol": "as an interstitial", "RPBE": "as an interstitial", "optB86b-vdW": "as an interstitial"}}}, "notes_on_the_results": {"doubts": ["The route by Zr vacancies has doubts, which its own record lists."]}, "run_times": ["r²SCAN relaxation of the perfect supercell, in our DFT code (120 atoms): 83 s on 16 vCPUs (AMD EPYC).", "r²SCAN single points at the full cutoff, on the fine mesh with a search for lower electronic states, and on the coarse mesh, in our DFT code, 8 runs (120 to 121 atoms): 27 to 34 s each on one H100.", "single points in PBEsol, RPBE, optB86b-vdW, in our DFT code, 4 runs (120 to 121 atoms): 9 to 35 s each on one H100.", "relaxations of a reference crystal or molecule in each functional, in our DFT code, 8 runs (1 to 8 atoms): 4 to 55 s each on 8 vCPUs (AMD EPYC).", "a search for single sites' forms with the learned potential PET-MAD-S 1.6, which only proposes structures, 2 runs (120 atoms): 124 to 422 s each on 4 vCPUs (AMD EPYC).", "r²SCAN relaxations of one site, in our DFT code, 2 runs (120 atoms): 170 to 581 s each on 8 vCPUs (AMD EPYC 9755).", "a search for forms and paths with the learned potential PET-MAD-S 1.6, which only proposes structures (121 atoms): 2,804 s on 8 vCPUs (AMD EPYC).", "a stretch of the search for the lowest path, which is many r²SCAN relaxations and elastic bands, in our DFT code, 2 runs (121 atoms): 192 to 524 s each on one H100.", "a search for forms and paths with the learned potential PET-OMat-S 1.0, which only proposes structures (121 atoms): 544 s on 8 vCPUs (Intel Xeon)."]}